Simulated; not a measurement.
{"formula": "C9H14BrNO", "space_group": "Cc", "property": "relaxed structure and formation energy", "method": {"name": "r²SCAN+rVV10", "program": "dft", "known_error": "On molecular and organic crystals with hydrogen in our tests, none with a Hubbard U, it put 14 formation energies 0.1 eV per atom below their measured enthalpies, and made volumes 5% too small, on average. Its competing phases and elements may have used any of our builds. Put on one zero, their energies agreed within 0.13 meV per atom in nine of ten, but about one magnetic run in fifty ended in another state."}, "notes": ["The hull is built from a list of measured and predicted phases of these elements, in the same method. Most of those were relaxed by a learned potential and then loosely by DFT, which in a few left the potential's cell as it was.", "The formation energy leaves out zero-point energy, which matters with so much hydrogen.", "The cohesive energy is relative to free atoms, and not to free molecules.", "An organic compound can lie far above the hull and still keep, since its bonds change only over high barriers.", "The groups are judged by their atoms' distances, and leave out bonds to metals.", "A label such as C1 counts that element's sites, in the structure's order.", "The formation energy is relative to graphite, H₂ molecules, O₂ molecules, N₂ molecules and solid Br₂.", "Our list of phases has no other structure of this formula, so none was compared.", "In a crystal of molecules, the gap in r²SCAN+rVV10 was typically 35 to 45% narrower than by G₀W₀ in our tests."], "values": {"formation_energy_eV_per_atom": -0.137, "energy_above_hull_meV_per_atom": 224, "cohesive_energy_eV_per_atom": 4.41, "band_gap_eV": 3.65, "gap_is_direct": false, "least_direct_gap_eV": 3.71, "density_g_per_cm3": 1.76, "volume_Å3_per_atom": 8.43, "magnetic_order": "none", "covalent_groups_of_non_metals_per_formula_unit": {"C9H14BrNO": 1}, "dimensions_of_bonding": 0, "is_polar": true, "nearest_neighbours_Å": {"C–H": 1.09, "O–N": 1.28, "C–N": 1.3, "C–Br": 1.97}, "neighbours": {"C1, C3, C5, C8 and C9": "2 H at 1.09 to 1.10 Å (106 to 107° apart) and 2 C at 1.48 to 1.54 Å (C–C–C 105 to 112°)", "C2": "2 H at 1.09 Å (112° apart), 1 C at 1.51 Å and 1 Br at 1.97 Å (C–C–Br 112°)", "C4": "1 H at 1.10 Å and 3 C (1 at 1.49, 1 at 1.53 and 1 at 1.54 Å)", "C6": "1 N at 1.30 Å and 2 C at 1.48 and 1.49 Å", "C7": "1 H at 1.10 Å, 1 N at 1.49 Å and 2 C at 1.51 and 1.53 Å", "H1, H2, H3, H4, H5, H6, H7, H8, H9, H10, H11, H12, H13 and H14": "1 C at 1.09 to 1.10 Å", "O": "1 N at 1.28 Å", "N": "1 O at 1.28 Å and 2 C at 1.30 and 1.49 Å", "Br": "1 C at 1.97 Å"}, "lowest_mixture_of_other_formulas": [{"formula": "CH4", "space_group": "I-43m", "share_of_atoms": 0.385, "formation_energy_eV_per_atom": -0.258, "structure_is_from": "the Materials Project"}, {"formula": "C", "share_of_atoms": 0.269}, {"formula": "NH4Br", "space_group": "P-43m", "share_of_atoms": 0.231, "formation_energy_eV_per_atom": -0.6, "structure_is_from": "the Materials Project"}, {"formula": "H2O", "space_group": "R-3", "share_of_atoms": 0.115, "formation_energy_eV_per_atom": -1.067, "structure_is_from": "the Materials Project"}], "energy_above_that_mixture_meV_per_atom": 224}, "structure": {"cell": {"a": 5.888, "b": 18.571, "c": 8.048, "beta": 95.32}, "sites": [["C", "4a", 0, 0.0514, 0], ["C", "4a", 0.0279, 0.3036, 0.0599], ["C", "4a", 0.1355, 0.1594, 0.4135], ["C", "4a", 0.1614, 0.1052, 0.2716], ["C", "4a", 0.1579, 0.0969, 0.9025], ["C", "4a", 0.3371, 0.1391, 0.175], ["C", "4a", 0.3462, 0.2074, 0.4178], ["C", "4a", 0.3833, 0.114, 0.0072], ["C", "4a", 0.4435, 0.4105, 0.659], ["H", "4a", 0.081, -0.0006, 0.0327], ["H", "4a", 0.0735, 0.1473, 0.8622], ["H", "4a", 0.1197, 0.1339, 0.5336], ["H", "4a", 0.1849, 0.2752, 0.0404], ["H", "4a", 0.1967, 0.0691, 0.7888], ["H", "4a", 0.2301, 0.0537, 0.3214], ["H", "4a", 0.3041, 0.2648, 0.4192], ["H", "4a", 0.328, 0.4428, 0.7279], ["H", "4a", 0.3435, 0.4605, 0.4208], ["H", "4a", 0.3555, 0.3595, 0.6282], ["H", "4a", 0.4852, 0.1539, 0.9474], ["H", "4a", 0.4622, 0.2121, 0.6766], ["H", "4a", 0.4855, 0.0645, 0.0202], ["H", "4a", 0.4819, 0.3084, 0.883], ["O", "4a", 0.098, 0.2664, 0.7078], ["N", "4a", 0.4378, 0.1933, 0.2537], ["Br", "4a", 0.1186, 0.4055, 0.0871]], "relaxed_in": "r²SCAN+rVV10", "before_relaxation": {"source": "a measured one from the Crystallography Open Database", "space_group": "Cc", "cell": {"a": 6.079, "b": 19.095, "c": 8.169, "beta": 95.23}, "sites": [["C", "4a", 0, 0.0544, 0], ["C", "4a", 0.0082, 0.3054, 0.054], ["C", "4a", 0.1253, 0.1591, 0.4097], ["C", "4a", 0.151, 0.1065, 0.2688], ["C", "4a", 0.154, 0.0986, 0.9054], ["C", "4a", 0.3232, 0.1397, 0.1748], ["C", "4a", 0.3313, 0.2059, 0.4145], ["C", "4a", 0.3702, 0.1155, 0.009], ["C", "4a", 0.4429, 0.4089, 0.657], ["H", "4a", 0.0701, 0.0098, 0.0284], ["H", "4a", 0.0804, 0.142, 0.8714], ["H", "4a", 0.1187, 0.1348, 0.5134], ["H", "4a", 0.1354, 0.2768, 0.0355], ["H", "4a", 0.1869, 0.0736, 0.8072], ["H", "4a", 0.2093, 0.0623, 0.3161], ["H", "4a", 0.2838, 0.2549, 0.4166], ["H", "4a", 0.3453, 0.4384, 0.7144], ["H", "4a", 0.3652, 0.4549, 0.4306], ["H", "4a", 0.3661, 0.3654, 0.6287], ["H", "4a", 0.4494, 0.1517, 0.9552], ["H", "4a", 0.453, 0.21, 0.6557], ["H", "4a", 0.4627, 0.074, 0.0189], ["H", "4a", 0.492, 0.3132, 0.8876], ["O", "4a", 0.0793, 0.2684, 0.708], ["N", "4a", 0.4194, 0.1921, 0.2531], ["Br", "4a", 0.1017, 0.4035, 0.0776]]}}, "measured": ["Measured at an unlisted temperature: a = 6.079 Å, b = 19.095 Å, c = 8.169 Å and β = 95.23° (Frey et al., Zeitschrift für Kristallographie - New Crystal Structures 221, 89, 2006; COD 8101940). The relaxed volume is 7.2% smaller. In the measured cell, the relaxed fractional coordinates put every atom but H within 0.10 Å of its measured place, and every H within 0.25 Å. A measured place of H is often rough, above all where it was found with X-rays, which hardly see H and put it too near the atom that it is bonded to."], "notes_on_the_results": {"notes": ["DFT reaches this structure both by itself and after a learned potential has taken the relaxation's first steps. No distortion of lower symmetry was looked for, except any that an order of spins or orbitals brings, so the crystal may be unstable against one.", "Its volume ends 7% smaller than in the measured structure from which it began. The calculation leaves out thermal and zero-point expansion.", "The strongest bonds, judged by their lengths, form separate C₉H₁₄ONBr groups, and the shortest contact between those is H–H at 2.22 Å. Between atoms other than H it is C–O at 3.07 Å.", "No moments survive from a start with parallel spins.", "The band gap is indirect, from a point near k = (0.44, 1, −0.12) to a point near k = (0.17, 1, 0.19). The least direct gap lies at a point near k = (0.27, 1, 0.13). Here k is in the reciprocal axes of the conventional cell."]}, "run_times": {"relaxation_and_ground_state": ["The learned potential PET-MAD, first guess at the structure, which DFT may not use (52 atoms): 41 s on 4 vCPUs (AMD EPYC).", "r²SCAN+rVV10 single point, 2 runs (52 atoms, 24 k-points, spin-polarised): 12 to 14 s each on 16 vCPUs (AMD EPYC).", "r²SCAN+rVV10 relaxation, 4 runs (52 atoms): from 14 s (16 k-points, 5 steps) to 26 s (108 k-points, 2 steps) on 16 vCPUs (AMD EPYC), summing to 84 s.", "r²SCAN+rVV10 single point with band energies, 3 runs (52 atoms, 24 k-points): from 17 s (bands at 30 k-points) to 37 s (bands at 82 k-points) on 16 vCPUs (AMD EPYC), summing to 72 s.", "Together these used 51 vCPU-minutes."]}}